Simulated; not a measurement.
{"formula": "GeTe2", "space_group": "I-42d", "property": "electric field gradients and quadrupole couplings", "method": {"name": "r²SCAN+rVV10", "program": "dft", "known_error": "In our tests on 74 crystals, 83 quadrupole couplings of various elements lay typically 10% from the measured ones, and within 25% four times in five, though small ones can be far off."}, "notes": ["The gradients are for atoms at rest. Vzz is the tensor's principal value of largest size. A coupling is the size of eQVzz/h, for the isotope's tabulated quadrupole moment Q (Stone, IAEA, INDC(NDS)-0833, 2021).", "Spin–orbit coupling is left out, which can move the gradients at and beside Te. In our tests it moved some heavy elements' by next to nothing, and Bi's in Bi₂Se₃ by over half.", "The remaining notes are on the crystal's structure and ground state.", "With spin–orbit coupling a gap in r²SCAN+rVV10 is usually too narrow, so it needn't be nearer the real one than the gap without."], "caution": "The crystal's structure or ground state is in some doubt; see the notes after the results.", "structure": {"cell": {"a": 6.148, "c": 10.745}, "sites": [["Ge", "4a", 0, 0, 0], ["Te", "8d", 0.261, 0.25, 0.125]], "relaxed_in": "r²SCAN+rVV10", "starting_structure": "a calculated one from the Alexandria database"}, "values": {"sites": {"Ge": {"Vzz_1e21_V_per_m2": 1.14, "asymmetry": 0.0, "Vzz_axis": "along c", "isotope": "73Ge", "quadrupole_coupling_size_MHz": 5.38, "highest_NQR_line_MHz": 0.897}, "Te": {"Vzz_1e21_V_per_m2": -64.6, "asymmetry": 0.45}}}, "ground_state": {"method": "r²SCAN+rVV10", "program": "dft", "energy_above_hull_meV_per_atom": 25, "magnetic_order": "none"}, "notes_on_the_results": {"notes": ["By Löwdin's projections, Ge's p orbital along the axis of Vzz holds 0.84 electrons, and the two across it 0.84 each on average. These counts move charge from anions to cations, so they compare only between sites with like neighbours, and to about 0.03 electron. So small an imbalance says little about the gradient.", "The remaining notes are on the crystal's structure and ground state.", "In r²SCAN+rVV10, a gap as narrow as this crystal's is often half the real one, or less."]}, "run_times": {"this_property": ["r²SCAN+rVV10 single point with electric field gradients (6 atoms, 200 k-points): 23 s on 4 vCPUs (Intel Xeon).", "r²SCAN+rVV10 single point (6 atoms, 200 k-points): 29 s on 4 vCPUs (Intel Xeon).", "Together these used 3.5 vCPU-minutes."]}}